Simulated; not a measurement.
{"formula": "Fe3TeO8", "space_group": "P2", "property": "effective masses", "method": {"name": "r²SCAN+U without spin–orbit coupling or phonons, as the bare bands' conductivity masses, averaged over each edge's carriers at 300 K", "program": "The DFT code and BoltzTraP2 26.3.1", "known_error": "We have no test on magnets, whose masses depend strongly on the functional and the U."}, "notes": ["A carrier's mass is the harmonic mean over directions.", "The distance to the next band is the least at one k-point, among the states within 0.1 eV of the edge.", "A density-of-states mass is that of one band with both spins which would hold as many carriers.", "The moments are held in their order, which a real crystal may have lost at 300 K. Another order, even of nearly the same energy, can halve or double a heavy mass.", "These masses can depend strongly on the U, and with the same U two codes differed by a quarter in one of our tests. Real carriers in such a crystal may hop as small polarons, which are left out.", "Coordinates of k are in the reciprocal axes of the conventional cell.", "The remaining notes are on the crystal's structure and ground state.", "In our tests on oxides, the gap in r²SCAN with a U missed measured ones by 0.5 eV on average, and was about as often too wide as too narrow.", "r²SCAN+U can choose the wrong magnetic order, or give one to a crystal that really has none."], "caution": "Some of these results are doubtful; see the notes after them.", "values": {"electron_mass_mₑ": 1.0, "electron_masses_by_direction_mₑ": {"at 16° from c": 0.6, "along b": 1.4, "at 16° from the normal to the bc plane": 1.7}, "electron_density_of_states_mass_mₑ": 0.62, "effective_density_of_conduction_states_at_300_K_per_cm3": 1.2e+19, "conduction_bottom_at": "Γ", "distance_to_the_next_conduction_band_of_its_spin_eV": 2.41, "distance_to_the_conduction_bottom_of_the_other_spin_eV": 1.64, "hole_mass_mₑ": 1.4, "hole_masses_by_direction_mₑ": {"along b": 0.82, "at 3° from [10−1]": 1.3, "at 2° from [101]": 9.6}, "hole_density_of_states_mass_mₑ": 2.3, "effective_density_of_valence_states_at_300_K_per_cm3": 8.8e+19, "valence_top_at": "zone-boundary point k = (0, 0, 0.5)", "distance_to_the_next_valence_band_of_its_spin_eV": 0.21, "distance_to_the_valence_top_of_the_other_spin_eV": 0.24}, "structure": {"cell": {"a": 4.554, "b": 5.546, "c": 4.953, "beta": 90.86}, "sites": [["Fe", "1a", 0, 0, 0], ["Fe", "1b", 0, 0.3188, 0.5], ["Fe", "1c", 0.5, 0.4798, 0], ["Te", "1d", 0.5, 0.8096, 0.5], ["O", "2e", 0.2098, 0.275, 0.8165], ["O", "2e", 0.247, 0.0443, 0.334], ["O", "2e", 0.2741, 0.7759, 0.8206], ["O", "2e", 0.269, 0.5507, 0.3315]], "relaxed_in": "r²SCAN+U (U = 2.5 eV on Fe)", "starting_structure": "a calculated one from the Alexandria database"}, "ground_state": {"method": "r²SCAN+U", "program": "dft", "energy_above_hull_meV_per_atom": 71, "magnetic_order": "ferrimagnetic"}, "notes_on_the_results": {"notes": ["HSE06 puts the valence top at zone-boundary point k = (0.5, 0, 0), so the holes' masses may differ from these.", "The gap of these bands, 0.25 eV, is well under HSE06's, 1.17, but HSE06 can overstate the gaps of such compounds, so either may be the nearer.", "The real crystal may be a metal, without these band edges."]}, "run_times": {"this_property": ["r²SCAN+U single point with band energies, 5 runs (12 atoms, 300 k-points, spin-polarised): from 22 s (bands at 126 k-points) to 43 s (bands at 320 k-points) on 16 vCPUs (AMD EPYC), summing to 2.8 min.", "BoltzTraP2, band interpolation and Boltzmann transport (12 atoms, 6 bands, 631 irreducible k-points): 11 s on 4 vCPUs (AMD EPYC).", "Together these used 46 vCPU-minutes."]}}